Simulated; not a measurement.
{"formula": "CaNiGeN", "space_group": "P4/nmm", "property": "electric field gradients and quadrupole couplings", "method": {"name": "r²SCAN", "program": "our DFT code", "known_error": "In our tests on 74 crystals, 83 quadrupole couplings of various elements lay typically 10% from the measured ones, and within 25% four times in five, though small ones can be far off."}, "notes": ["The gradients are for atoms at rest. Vzz is the tensor's principal value of largest size. A coupling is the size of eQVzz/h, for the isotope's tabulated quadrupole moment Q (Stone, IAEA, INDC(NDS)-0833, 2021).", "The gradient at Ni is less sure than the known error says. In our repeats of gradients over 0.3 × 10²¹ V/m² that passed our other checks, our DFT code's and VASP's sizes differed by over a quarter at 17 of 48 sites of Ni and 12 of 44 of Ir, against 4% of all others."], "caution": "Some of these results are doubtful; see the notes after them.", "structure": {"origin_choice": 2, "cell": {"a": 3.614, "c": 9.007}, "sites": [["Ca", "2c", 0.25, 0.25, 0.3708], ["Ni", "2a", 0.75, 0.25, 0], ["Ge", "2c", 0.25, 0.25, 0.8351], ["N", "2c", 0.25, 0.25, 0.6342]], "relaxed_in": "r²SCAN", "starting_structure": "a calculated one, made by putting other elements into a structure from the Materials Project or the Crystallography Open Database and relaxing it with the learned potential PET-OMat"}, "values": {"sites": {"Ca": {"Vzz_1e21_V_per_m2": 2.21, "asymmetry": 0.0, "isotope": "43Ca", "quadrupole_coupling_size_MHz": 2.18, "highest_NQR_line_MHz": 0.468}, "Ni": {"Vzz_1e21_V_per_m2": 0.21, "asymmetry": 0.0, "isotope": "61Ni", "quadrupole_coupling_size_MHz": 0.831, "highest_NQR_line_MHz": 0.416}, "Ge": {"Vzz_1e21_V_per_m2": -12.5, "asymmetry": 0.0, "isotope": "73Ge", "quadrupole_coupling_size_MHz": 59.4, "highest_NQR_line_MHz": 9.89}, "N": {"Vzz_1e21_V_per_m2": 2.27, "asymmetry": 0.0, "Vzz_axis": "along c (towards a neighbouring Ge)", "isotope": "14N", "quadrupole_coupling_size_MHz": 1.12, "highest_NQR_line_MHz": 0.841}}}, "ground_state": {"method": "r²SCAN", "program": "our DFT code", "energy_above_hull_meV_per_atom": 0, "magnetic_order": "none"}, "notes_on_the_results": {"notes": ["By Löwdin's projections, N's p orbital along the axis of Vzz holds 1.34 electrons, and the two across it 1.48 each on average. These counts move charge from anions to cations, so they compare only between sites with like neighbours, and to about 0.03 electron. In our tests an imbalance of under 0.2 electron followed the gradient poorly.", "At Ca, Ni and Ge, a coarser mesh of k-points may change the gradient by up to a quarter, or by 0.04 × 10²¹ V/m² where it is small."]}, "run_times": {"this_property": ["Our DFT code, r²SCAN single point with electric field gradients (8 atoms, 3,380 k-points): 13 s on 16 vCPUs (AMD EPYC).", "Our DFT code, r²SCAN single point with electric field gradients (8 atoms, 1,568 k-points): 23 s on 4 vCPUs (AMD EPYC).", "Our DFT code, r²SCAN single point (8 atoms, 726 k-points): 23 s on 4 vCPUs (AMD EPYC).", "Together these used 6.5 vCPU-minutes."]}}